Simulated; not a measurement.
{"formula": "GaMo4S8", "space_group": "F-43m", "property": "relaxed structure and ground state", "method": {"name": "LDA", "program": "dft", "in_general": "The crystal is relaxed with density functional theory in a plane-wave PAW code, using LDA, the local density approximation, with spin. DFT starts from a learned potential's guess (PET-MAD or PET-OMat) where that lies near the starting structure, and from the starting structure too where the guess goes far. A few collinear magnetic orders are tried wherever a moment survives, and the relaxation keeps the starting symmetry unless such an order lowers it. All this is at 0 K, for perfectly ordered crystals, without zero-point energy, spin–orbit coupling, a Hubbard U or long-range dispersion forces.", "caveats": ["The ground state's runs didn't search the filling of the open d or f shell, so a state of lower energy, perhaps with a gap, may have been missed.", "Its PAW files were made for PBE, and in tests two programs' LDA formation energies typically differed by 0.01 eV per atom, and by 0.02 in oxides."]}, "caution": "Some of these results are doubtful; see the notes after them.", "structure": {"cell": {"a": 9.592}, "sites": [["Ga", "4a", 0, 0, 0], ["Mo", "16e", 0.397, 0.397, 0.397], ["S", "16e", 0.1361, 0.1361, 0.1361], ["S", "16e", 0.6353, 0.6353, 0.6353]], "relaxed_in": "LDA", "starting_structure": "a measured one from the Crystallography Open Database", "before_relaxation": {"space_group": "F-43m", "cell": {"a": 9.74}, "sites": [["Ga", "4a", 0, 0, 0], ["Mo", "16e", 0.3974, 0.3974, 0.3974], ["S", "16e", 0.135, 0.135, 0.135], ["S", "16e", 0.6343, 0.6343, 0.6343]]}}, "values": {"volume_Å3_per_atom": 16.97, "density_g_per_cm3": 5.34, "formation_energy_eV_per_atom": -0.913, "band_gap_eV": 0.0, "magnetic_order": "ferromagnetic", "net_spin_moment_μB_per_formula_unit": 0.89, "largest_atomic_spin_moment_μB": 0.13}, "measured": ["Measured at an unlisted temperature: a = 9.740 Å (Journal of Solid State Chemistry, 1984; COD 1008242). The relaxed volume is 4.5% smaller. In the measured cell, the relaxed fractional coordinates put every atom within 0.02 Å of its measured place."], "notes_on_the_results": {"notes": ["Relaxed GaMo₄S₈: space group F-43m, 13 atoms in the primitive cell, 16.97 Å³ per atom, 5.34 g/cm³", "Neighbours: Ga has 4 S at 2.26 Å [GaS₄ tetrahedron]. Mo has 6 S (3 at 2.33 and 3 at 2.54 Å) and 3 Mo at 2.79 Å [MoS₆ octahedron, angles 75 to 104°]. S1 has 1 Ga at 2.26 Å and 3 Mo at 2.54 Å. S2 has 3 Mo at 2.33 Å.", "Formation energy: −0.913 eV per atom, from α-Ga (space group Cmce), bcc Mo (space group Im-3m) and orthorhombic S₈ (space group Fddd).", "Magnetism: undecided, since the lowest states are too close to rank with confidence. One has no moments, and the results here are for another, which is ferromagnetic, with a net moment of 0.89 μB per formula unit (μ₀M = 0.047 T). The moments within atomic spheres, whose radii are about 0.4 of each atom's shortest bond and so grow with it, are Mo 0.13 μB. DFT often gives a metal weak moments that the real one lacks, so these may not be real.", "This is the lowest state found from six collinear starts. On the structure relaxed from parallel spins, rougher runs with fewer k-points give the states these energies in meV per Mo: parallel, 0; no moments, +2.4. With the full k-points, and relaxed only where that promised a gain, the best other state lies 2.3 meV per Mo higher.", "Band gap (LDA): none, so it is a metal. Its Fermi level lies about 0.1 eV below a gap of about 1.1 eV, with 1 hole between them for every 13 atoms. The density of states at the Fermi level, averaged over about 0.1 eV, is 0.86 per eV per atom. Its spin polarisation is 38%, in favour of the minority spin. It is on the verge of being a half-metal, and isn't counted as one: the majority spin has a gap of 1.25 eV, with the Fermi level within 0.05 eV of its lower edge."]}, "run_times": {"this_calculation": ["LDA single point, 6 runs (13 atoms): from 5 s (6×6×6 k-mesh, light settings) to 23 s (6×6×6 k-mesh, spin-polarised, light settings) on 4 vCPUs (AMD EPYC), summing to 58 s.", "LDA single point, 3 runs (26 atoms, 108 k-points, spin-polarised, light settings): 9 to 12 s each on 16 vCPUs (AMD EPYC), summing to 32 s.", "LDA relaxation (13 atoms, 6×6×6 k-mesh, spin-polarised, 5 steps): 6 s on 16 vCPUs (AMD EPYC).", "LDA single point with band energies (13 atoms, 432 k-points, bands at 45 k-points, spin-polarised): 14 s on 16 vCPUs (AMD EPYC).", "LDA single point with band energies (13 atoms, 432 k-points, bands at 4 k-points, spin-polarised): 11 s on 4 vCPUs (AMD EPYC).", "Together these used 18 vCPU-minutes."]}}